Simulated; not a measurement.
{"subject": "A step of wet etching: the Si–O bond of SiF₃–OSi(OH)₃, attacked in water by water, helped by ethylenediamine, with 3 further water molecules", "context": "The cluster is a free molecule that stands for one site of SiO₂, with no lattice to hold it. The etchant is met in amine etchants and strippers. Clusters and etchants are crossed systematically, so this needn't be a workable etch, and one step's rate isn't a film's etch rate.", "cluster_smiles": "O[Si](O)(O)[O:2][Si:1](F)(F)F", "etchant_smiles": "[OH2:3].NCCN", "numbered_atoms": "1 is the centre, 2 leaves it, and 3 or an atom like it attacks. Protons on N, O, S and halogens are free to move, so the names are of the starting forms.", "total_charge": 0, "method": {"search": "A learned potential (OrbMol-v2), with a correction for the solvent that we fitted to DFT, searched at random for the complexes, intermediates and saddles, with protons passing directly or by way of the other molecules. It kept only paths on which the named etchant breaks the named bond, though a water may bind the centre too, and which leave the cluster's other bonds whole. So an attack by another of the molecules, on another bond or on a capping group may be faster. Most of that search ran on a quicker network that we taught to copy the potential, which then refined the lowest. All structures are closed shells, so no path by way of radicals, or of the solid's own electrons and holes, was searched.", "structures_and_vibrations": "B3LYP-D4 in PySCF, in a C-PCM continuum of water with SMD's radii (but at least 2 Å for metals), then converged the lowest candidates, followed each saddle downhill to both its ends by relaxations in short steps, and gave the vibrations, by differences of its forces. Its basis is def2-SVP on H to F, and def2-TZVP on heavier atoms without the main groups' f functions, with diffuse functions on N, chalcogens and halogens. Every structure, vibration and energy here is from DFT or beyond. ", "energies": "Final energies are single points by PySCF, in the def2-TZVPD basis with density fitting, in SMD's continuum of water at 25 °C, with SMD18's radii for Br and I and at least 2 Å for each metal. Elements past Kr have def2's scalar-relativistic core potentials, and there is no other relativity, no spin–orbit coupling and no counterpoise correction. The second continuum is C-PCM, with 1.2 times the van der Waals radii (1.32 Å for H, and at least 2.4 Å for metals) and no surface tensions. The values in a vacuum are on the same structures. There most ions with two or more negative charges don't bind their last electrons, which only the basis holds in. CCSD(T) is a composite estimate of its basis limit in a vacuum, with ωB97M-V's solvation energy added: Hartree–Fock in quadruple zeta, MP2's correlation extrapolated from triple and quadruple zeta (both by PySCF), and Psi4's DLPNO-CCSD(T) less its local MP2 in triple zeta, with its normal cut-offs, but for a tight one on pairs and looser ones on triples. The bases are jun-cc-pV(n+d)Z for H, B to F and Al to Cl, cc-pwCVnZ for the d block, and aug-cc-pwCVnZ less its highest diffuse shell for the heavier p block, with core potentials from Cu on. The d block's outer cores and the heavier p block's d shells are correlated, and other cores are frozen. On 14 small reactions of ours, the local approximation was 0.014 eV (0.6% of their mean size) from canonical CCSD(T) on average, and at most 0.04 eV (3%), and bound every complex a little too weakly.", "charges_and_bond_orders": "Charges, Wiberg's bond orders (both in intrinsic atomic orbitals) and frontier levels are ωB97M-V's in SMD. Atoms are numbered by their lines in that point's own structure, and angles are in degrees.", "free_energies": "A free energy adds to each method's energy the zero-point and thermal terms of a rigid rotor and harmonic oscillator, with Grimme's free-rotor entropy for soft modes, at 1 mol/L. Each state is the lowest arrangement that was found for it, with no symmetry number or entropy of conformers, so values are for one bond. Changes of conformer and of hydrogen bonds, the moves of protons away from an intermediate's centre or within the reactants' and products' complexes, and a metal's uptake of water are all taken to be fast.", "barriers_and_rates": "The barrier is the largest rise in free energy along the path, from the separate reactants, their complex, or any intermediate that is reached before that rise's top. B3LYP-D4, with estimated thermal terms, judges which minima off the path are so reached. But where such a minimum seemed deep enough to raise the barrier, and its way in lay within about 30 kJ/mol of that top, ωB97M-V at 25 °C settles it for all methods. Every method's barrier is along the path that is lowest by ωB97M-V, which needn't be its own lowest. Rates are Eyring's, with no tunnelling or recrossing. The continuum is that of pure water at 25 °C at every temperature, which is a rough stand-in for a hot or concentrated bath, and its own entropy is counted in the energy. Bringing molecules together costs a gas's entropy here, so a barrier from the separate reactants probably grows too fast with temperature, by roughly 15 kJ/mol in 100 K, and these rates give no reliable activation energy."}, "known_errors": "These calculations missed their check against measurements, in every method. On 31 measured rates of molecules in water, ωB97M-V's barriers are 13 kJ/mol (17%) off on average, which is over a hundredfold in rate. It orders 49 of 53 clearly different pairs of molecules' rates rightly, but its differences are about as far off as the measured ones are large. Against 19 etch rates of Si, Ge and their compounds, each taken as one site's barrier, it's 27 kJ/mol (30%) off, and orders only 16 of 21 clear pairs rightly, so it doesn't predict selectivities. Its 22 activation energies are 30 kJ/mol (51%) too low on average. No molecule tested an oxidation, fluoride's attack on Si, or any bond of Si or Ge but Si–O, and nothing tested HfO₂, ZrO₂, a low-k film or any III–V compound but AlN. For Si–O bonds, ωB97M-V's barriers are 13 kJ/mol (19%) too high on average for four methylsiloxanes with H₃O⁺ and OH⁻, but 30 (30%) too low against six etch rates of silica. Water's own path also runs in such a bath, so a barrier above water's doesn't mean that this etchant slows the step. In our own tests, three new searches in place of the one, with an earlier and less thorough way of following them up, moved 102 barriers by 4 kJ/mol (6%) on average, 13 of them by over 10, and by at most 26. Converging and vibrating the structures again in a triple-zeta basis on every atom moved 21 smaller cases' barriers by 1.2 kJ/mol (1.4%) on average, and by at most 4. The forces leave out the grid's response. Adding it, on a finer grid, moved 34 structures' free energies by 0.3 kJ/mol on average (0.4% of a typical barrier), and by at most 3.", "separate_reactants": {"about": "The zero of every level is the cluster alone at 1 mol/L, and the etchant together with its waters at 1 mol/L, each in the continuum.", "cluster": {"centre": "Si6", "centre's_charge": 2.16, "centre's_neighbours": [{"atoms": "Si6–O5", "group": "O(Si), which leaves", "length_ang": 1.58, "bond_order": 0.79, "charge": -1.03, "hydrogen_bonds_accepted": 0}, {"atoms": "Si6–F7", "group": "F", "length_ang": 1.584, "bond_order": 0.66, "charge": -0.57, "hydrogen_bonds_accepted": 0, "angle_from_the_leaving_atom": 112}, {"atoms": "Si6–F8", "group": "F", "length_ang": 1.582, "bond_order": 0.67, "charge": -0.57, "hydrogen_bonds_accepted": 0, "angle_from_the_leaving_atom": 111}, {"atoms": "Si6–F9", "group": "F", "length_ang": 1.584, "bond_order": 0.66, "charge": -0.57, "hydrogen_bonds_accepted": 0, "angle_from_the_leaving_atom": 112}], "highest_filled_eV": -11.769, "lowest_empty_eV": 0.443, "imaginary_modes_counted_as_real_per_cm": ["36i"]}, "etchant_with_its_waters": {"molecules": "C₂H₈N₂ + 4 H₂O", "highest_filled_eV": -9.673}}, "mechanism": "associative: the centre takes a new group, and the bond breaks afterwards", "lowest_path_found": [{"point": "the reactants' complex", "molecules": "Si₂H₂O₄F₃⁻ + C₂H₉N₂⁺ + 4 H₂O", "free_energy_at_25_C_kJ_per_mol": {"ωB97M-V": -7.2, "PBE0-D3(BJ)": -15.6, "r²SCAN-D4": -17.6, "LC-ωPBE-D3(BJ)": -11.1, "ωB97M-V in C-PCM": -3.9}, "energy_without_thermal_terms_by_ωB97M-V_kJ_per_mol": -78.4, "centre": "Si6", "centre's_charge": 2.13, "centre's_neighbours": [{"atoms": "Si6–O5", "group": "O(Si), which leaves", "length_ang": 1.57, "bond_order": 0.83, "charge": -1.02, "hydrogen_bonds_accepted": 0}, {"atoms": "Si6–F7", "group": "F", "length_ang": 1.587, "bond_order": 0.66, "charge": -0.57, "hydrogen_bonds_accepted": 0, "angle_from_the_leaving_atom": 113}, {"atoms": "Si6–F8", "group": "F", "length_ang": 1.59, "bond_order": 0.65, "charge": -0.57, "hydrogen_bonds_accepted": 0, "angle_from_the_leaving_atom": 111}, {"atoms": "Si6–F9", "group": "F", "length_ang": 1.588, "bond_order": 0.65, "charge": -0.57, "hydrogen_bonds_accepted": 0, "angle_from_the_leaving_atom": 114}]}, {"point": "saddle 1", "what": "Between the two ends of its descents, Si6–O16 forms.", "unstable_mode_per_cm": "52i", "that_mode_mostly_changes": ["Si6–O16"], "free_energy_at_25_C_kJ_per_mol": {"ωB97M-V": 4.2, "PBE0-D3(BJ)": 0.7, "r²SCAN-D4": -3.9, "LC-ωPBE-D3(BJ)": 2.4, "ωB97M-V in C-PCM": 6.9}, "energy_without_thermal_terms_by_ωB97M-V_kJ_per_mol": -67.6, "centre": "Si6", "centre's_charge": 2.1, "centre's_neighbours": [{"atoms": "Si6–O5", "group": "O(Si), which leaves", "length_ang": 1.579, "bond_order": 0.81, "charge": -1.02, "hydrogen_bonds_accepted": 0}, {"atoms": "Si6–F7", "group": "F", "length_ang": 1.592, "bond_order": 0.65, "charge": -0.57, "hydrogen_bonds_accepted": 0, "angle_from_the_leaving_atom": 118}, {"atoms": "Si6–F8", "group": "F", "length_ang": 1.611, "bond_order": 0.62, "charge": -0.59, "hydrogen_bonds_accepted": 0, "angle_from_the_leaving_atom": 107}, {"atoms": "Si6–F9", "group": "F", "length_ang": 1.59, "bond_order": 0.65, "charge": -0.57, "hydrogen_bonds_accepted": 0, "angle_from_the_leaving_atom": 116}, {"atoms": "Si6–O16", "group": "OH₂", "length_ang": 2.607, "bond_order": 0.12, "charge": -0.79, "hydrogen_bonds_accepted": 0, "angle_from_the_leaving_atom": 79}]}, {"point": "intermediate 1", "what": "an adduct", "molecules": "Si₂H₄O₅F₃⁻ + C₂H₉N₂⁺ + 3 H₂O", "free_energy_at_25_C_kJ_per_mol": {"ωB97M-V": -10.1, "PBE0-D3(BJ)": -16.7, "r²SCAN-D4": -22.3, "LC-ωPBE-D3(BJ)": -17.4, "ωB97M-V in C-PCM": -5.3}, "energy_without_thermal_terms_by_ωB97M-V_kJ_per_mol": -88.5, "centre": "Si6", "centre's_charge": 2.04, "centre's_neighbours": [{"atoms": "Si6–O5", "group": "O(Si), which leaves", "length_ang": 1.623, "bond_order": 0.73, "charge": -1.03, "hydrogen_bonds_accepted": 0}, {"atoms": "Si6–F7", "group": "F", "length_ang": 1.63, "bond_order": 0.6, "charge": -0.6, "hydrogen_bonds_accepted": 0, "angle_from_the_leaving_atom": 119}, {"atoms": "Si6–F8", "group": "F", "length_ang": 1.629, "bond_order": 0.6, "charge": -0.6, "hydrogen_bonds_accepted": 0, "angle_from_the_leaving_atom": 118}, {"atoms": "Si6–F9", "group": "F", "length_ang": 1.67, "bond_order": 0.55, "charge": -0.63, "hydrogen_bonds_accepted": 0, "angle_from_the_leaving_atom": 96}, {"atoms": "Si6–O17", "group": "OH₂", "length_ang": 1.875, "bond_order": 0.42, "charge": -0.73, "hydrogen_bonds_accepted": 0, "angle_from_the_leaving_atom": 94}]}, {"point": "saddle 2", "what": "Between the two ends of its descents, H22 moves from O10 to O1 and H34 moves from O16 to O10.", "unstable_mode_per_cm": "898i", "that_mode_mostly_changes": ["O16–H34", "O10–H34", "O1–H22", "O10–H22"], "free_energy_at_25_C_kJ_per_mol": {"ωB97M-V": -1.0, "PBE0-D3(BJ)": -13.8, "r²SCAN-D4": -23.7, "LC-ωPBE-D3(BJ)": -11.1, "ωB97M-V in C-PCM": 1.1}, "energy_without_thermal_terms_by_ωB97M-V_kJ_per_mol": -72.8, "centre": "Si6", "centre's_charge": 2.02, "centre's_neighbours": [{"atoms": "Si6–O5", "group": "O(Si), which leaves", "length_ang": 1.633, "bond_order": 0.7, "charge": -1.04, "hydrogen_bonds_accepted": 0}, {"atoms": "Si6–F7", "group": "F", "length_ang": 1.651, "bond_order": 0.58, "charge": -0.61, "hydrogen_bonds_accepted": 0, "angle_from_the_leaving_atom": 117}, {"atoms": "Si6–F8", "group": "F", "length_ang": 1.646, "bond_order": 0.58, "charge": -0.61, "hydrogen_bonds_accepted": 0, "angle_from_the_leaving_atom": 114}, {"atoms": "Si6–F9", "group": "F", "length_ang": 1.689, "bond_order": 0.54, "charge": -0.64, "hydrogen_bonds_accepted": 0, "angle_from_the_leaving_atom": 95}, {"atoms": "Si6–O16", "group": "OH", "length_ang": 1.788, "bond_order": 0.52, "charge": -0.81, "hydrogen_bonds_accepted": 1, "angle_from_the_leaving_atom": 97}], "other_changing_bonds": [{"atoms": "O1–H22", "length_ang": 1.335, "bond_order": 0.31}, {"atoms": "O10–H22", "length_ang": 1.111, "bond_order": 0.53}, {"atoms": "O10–H34", "length_ang": 1.203, "bond_order": 0.43}, {"atoms": "O16–H34", "length_ang": 1.215, "bond_order": 0.41}]}, {"point": "intermediate 2", "what": "an adduct", "molecules": "Si₂H₄O₅F₃⁻ + C₂H₉N₂⁺ + 3 H₂O", "free_energy_at_25_C_kJ_per_mol": {"ωB97M-V": -65.6, "PBE0-D3(BJ)": -65.7, "r²SCAN-D4": -71.0, "LC-ωPBE-D3(BJ)": -68.1, "ωB97M-V in C-PCM": -62.0}, "energy_without_thermal_terms_by_ωB97M-V_kJ_per_mol": -149.9, "centre": "Si6", "centre's_charge": 2.0, "centre's_neighbours": [{"atoms": "Si6–O5", "group": "O(Si), which leaves", "length_ang": 1.638, "bond_order": 0.69, "charge": -1.03, "hydrogen_bonds_accepted": 0}, {"atoms": "Si6–F7", "group": "F", "length_ang": 1.732, "bond_order": 0.48, "charge": -0.63, "hydrogen_bonds_accepted": 1, "angle_from_the_leaving_atom": 92}, {"atoms": "Si6–F8", "group": "F", "length_ang": 1.635, "bond_order": 0.6, "charge": -0.6, "hydrogen_bonds_accepted": 0, "angle_from_the_leaving_atom": 116}, {"atoms": "Si6–F9", "group": "F", "length_ang": 1.721, "bond_order": 0.48, "charge": -0.62, "hydrogen_bonds_accepted": 1, "angle_from_the_leaving_atom": 93}, {"atoms": "Si6–O10", "group": "OH", "length_ang": 1.67, "bond_order": 0.69, "charge": -0.88, "hydrogen_bonds_accepted": 1, "angle_from_the_leaving_atom": 122}]}, {"point": "saddle 3", "what": "Between the two ends of its descents, Si6–O15 forms and H24 moves from O15 to N11.", "unstable_mode_per_cm": "71i", "that_mode_mostly_changes": ["Si6–O15"], "free_energy_at_25_C_kJ_per_mol": {"ωB97M-V": -29.4, "PBE0-D3(BJ)": -19.5, "r²SCAN-D4": -28.5, "LC-ωPBE-D3(BJ)": -28.3, "ωB97M-V in C-PCM": -26.2}, "energy_without_thermal_terms_by_ωB97M-V_kJ_per_mol": -106.6, "centre": "Si6", "centre's_charge": 1.98, "centre's_neighbours": [{"atoms": "Si6–O5", "group": "O(Si), which leaves", "length_ang": 1.705, "bond_order": 0.6, "charge": -1.02, "hydrogen_bonds_accepted": 1}, {"atoms": "Si6–F7", "group": "F", "length_ang": 1.707, "bond_order": 0.49, "charge": -0.61, "hydrogen_bonds_accepted": 1, "angle_from_the_leaving_atom": 90}, {"atoms": "Si6–F8", "group": "F", "length_ang": 1.686, "bond_order": 0.53, "charge": -0.64, "hydrogen_bonds_accepted": 0, "angle_from_the_leaving_atom": 88}, {"atoms": "Si6–F9", "group": "F", "length_ang": 1.654, "bond_order": 0.58, "charge": -0.61, "hydrogen_bonds_accepted": 0, "angle_from_the_leaving_atom": 145}, {"atoms": "Si6–O15", "group": "OH₂", "length_ang": 2.893, "bond_order": 0.07, "charge": -0.76, "hydrogen_bonds_accepted": 1, "angle_from_the_leaving_atom": 73}, {"atoms": "Si6–O17", "group": "OH", "length_ang": 1.673, "bond_order": 0.68, "charge": -0.92, "hydrogen_bonds_accepted": 1, "angle_from_the_leaving_atom": 107}], "other_imaginary_modes_counted_as_real_per_cm": ["17i"]}, {"point": "intermediate 3", "what": "an adduct", "molecules": "Si₂H₅O₆F₃²⁻ + C₂H₁₀N₂²⁺ + 2 H₂O", "free_energy_at_25_C_kJ_per_mol": {"ωB97M-V": -58.8, "PBE0-D3(BJ)": -48.7, "r²SCAN-D4": -60.4, "LC-ωPBE-D3(BJ)": -61.9, "ωB97M-V in C-PCM": -52.5}, "energy_without_thermal_terms_by_ωB97M-V_kJ_per_mol": -159.6, "centre": "Si6", "centre's_charge": 1.9, "centre's_neighbours": [{"atoms": "Si6–O5", "group": "O(Si), which leaves", "length_ang": 1.741, "bond_order": 0.55, "charge": -1.05, "hydrogen_bonds_accepted": 0}, {"atoms": "Si6–F7", "group": "F", "length_ang": 1.76, "bond_order": 0.45, "charge": -0.63, "hydrogen_bonds_accepted": 1, "angle_from_the_leaving_atom": 91}, {"atoms": "Si6–F8", "group": "F", "length_ang": 1.746, "bond_order": 0.45, "charge": -0.62, "hydrogen_bonds_accepted": 1, "angle_from_the_leaving_atom": 91}, {"atoms": "Si6–F9", "group": "F", "length_ang": 1.723, "bond_order": 0.5, "charge": -0.66, "hydrogen_bonds_accepted": 0, "angle_from_the_leaving_atom": 175}, {"atoms": "Si6–O15", "group": "OH", "length_ang": 1.77, "bond_order": 0.56, "charge": -0.9, "hydrogen_bonds_accepted": 1, "angle_from_the_leaving_atom": 94}, {"atoms": "Si6–O17", "group": "OH", "length_ang": 1.788, "bond_order": 0.52, "charge": -0.85, "hydrogen_bonds_accepted": 2, "angle_from_the_leaving_atom": 87}]}, {"point": "saddle 4", "what": "Between the two ends of its descents, Si6–O5 breaks and H23 moves from N11 to O5.", "unstable_mode_per_cm": "70i", "that_mode_mostly_changes": ["O5–Si6"], "free_energy_at_25_C_kJ_per_mol": {"ωB97M-V": -26.6, "PBE0-D3(BJ)": -18.7, "r²SCAN-D4": -28.5, "LC-ωPBE-D3(BJ)": -27.0, "ωB97M-V in C-PCM": -20.3}, "energy_without_thermal_terms_by_ωB97M-V_kJ_per_mol": -108.1, "centre": "Si6", "centre's_charge": 1.96, "centre's_neighbours": [{"atoms": "Si6–O5", "group": "OH(Si), which leaves", "length_ang": 2.397, "bond_order": 0.17, "charge": -0.9, "hydrogen_bonds_accepted": 0}, {"atoms": "Si6–F7", "group": "F", "length_ang": 1.727, "bond_order": 0.47, "charge": -0.59, "hydrogen_bonds_accepted": 2, "angle_from_the_leaving_atom": 85}, {"atoms": "Si6–F8", "group": "F", "length_ang": 1.677, "bond_order": 0.53, "charge": -0.64, "hydrogen_bonds_accepted": 0, "angle_from_the_leaving_atom": 84}, {"atoms": "Si6–F9", "group": "F", "length_ang": 1.658, "bond_order": 0.56, "charge": -0.63, "hydrogen_bonds_accepted": 0, "angle_from_the_leaving_atom": 178}, {"atoms": "Si6–O15", "group": "OH", "length_ang": 1.715, "bond_order": 0.63, "charge": -0.88, "hydrogen_bonds_accepted": 1, "angle_from_the_leaving_atom": 83}, {"atoms": "Si6–O17", "group": "OH", "length_ang": 1.709, "bond_order": 0.63, "charge": -0.88, "hydrogen_bonds_accepted": 1, "angle_from_the_leaving_atom": 80}], "other_changing_bonds": [{"atoms": "O5–H23", "length_ang": 1.037, "bond_order": 0.63}, {"atoms": "N11–H23", "length_ang": 1.602, "bond_order": 0.2}]}, {"point": "the products' complex", "molecules": "SiH₂O₂F₃⁻ + SiH₃O₄⁻ + C₂H₁₀N₂²⁺ + 2 H₂O", "free_energy_at_25_C_kJ_per_mol": {"ωB97M-V": -52.0, "PBE0-D3(BJ)": -58.3, "r²SCAN-D4": -61.3, "LC-ωPBE-D3(BJ)": -60.3, "ωB97M-V in C-PCM": -43.5}, "energy_without_thermal_terms_by_ωB97M-V_kJ_per_mol": -135.8, "centre": "Si6", "centre's_charge": 2.0, "centre's_neighbours": [{"atoms": "Si6–O5", "group": "OH(Si), which leaves", "length_ang": 3.811, "bond_order": 0, "charge": -0.92, "hydrogen_bonds_accepted": 1}, {"atoms": "Si6–F7", "group": "F", "length_ang": 1.707, "bond_order": 0.48, "charge": -0.62, "hydrogen_bonds_accepted": 1}, {"atoms": "Si6–F8", "group": "F", "length_ang": 1.707, "bond_order": 0.51, "charge": -0.65, "hydrogen_bonds_accepted": 0}, {"atoms": "Si6–F9", "group": "F", "length_ang": 1.638, "bond_order": 0.59, "charge": -0.6, "hydrogen_bonds_accepted": 0}, {"atoms": "Si6–O15", "group": "OH", "length_ang": 1.676, "bond_order": 0.68, "charge": -0.88, "hydrogen_bonds_accepted": 1}, {"atoms": "Si6–O17", "group": "OH", "length_ang": 1.672, "bond_order": 0.69, "charge": -0.89, "hydrogen_bonds_accepted": 1}], "imaginary_modes_counted_as_real_per_cm": ["17i"]}], "barrier": {"at_25_C_kJ_per_mol": {"ωB97M-V": 38.9, "PBE0-D3(BJ)": 47.0, "r²SCAN-D4": 42.5, "LC-ωPBE-D3(BJ)": 41.1, "ωB97M-V in C-PCM": 41.7}, "range_over_the_methods_kJ_per_mol": 8.1, "that_range_as_percent_of_ωB97M-V's_barrier": 21, "by_ωB97M-V_it_runs": "from intermediate 2 to saddle 4", "its_parts_by_ωB97M-V_kJ_per_mol": {"energy_in_a_vacuum": 64.2, "the_continuum": -22.4, "zero_point_energy": -4.0, "thermal_enthalpy": -0.7, "minus_T_times_entropy": 1.8}, "the_same_rise_by_the_structures'_B3LYP-D4_kJ_per_mol": 52.6}, "rates": [{"celsius": 25, "barrier_by_ωB97M-V_kJ_per_mol": 38.9, "log10_of_the_rate_per_second_with_1_mol_per_L_of_etchant": {"ωB97M-V": 6.0, "PBE0-D3(BJ)": 4.6, "r²SCAN-D4": 5.4, "LC-ωPBE-D3(BJ)": 5.6, "ωB97M-V in C-PCM": 5.5}}, {"celsius": 80, "barrier_by_ωB97M-V_kJ_per_mol": 39.2, "log10_of_the_rate_per_second_with_1_mol_per_L_of_etchant": {"ωB97M-V": 7.1, "PBE0-D3(BJ)": 5.9, "r²SCAN-D4": 6.5, "LC-ωPBE-D3(BJ)": 6.7, "ωB97M-V in C-PCM": 6.7}}], "another_path": {"mechanism": "associative: the centre takes a new group, and the bond breaks afterwards", "points": ["the reactants' complex", {"point": "saddle 5", "what": "Between the two ends of its descents, Si6–O16 forms and H34 moves from O16 to O1.", "unstable_mode_per_cm": "49i", "that_mode_mostly_changes": ["Si6–O16"], "free_energy_at_25_C_kJ_per_mol": {"ωB97M-V": 4.9, "PBE0-D3(BJ)": -0.3, "r²SCAN-D4": -6.1, "LC-ωPBE-D3(BJ)": 2.3, "ωB97M-V in C-PCM": 5.2}, "energy_without_thermal_terms_by_ωB97M-V_kJ_per_mol": -74.2, "centre": "Si6", "centre's_charge": 2.08, "centre's_neighbours": [{"atoms": "Si6–O5", "group": "O(Si), which leaves", "length_ang": 1.592, "bond_order": 0.79, "charge": -1.02, "hydrogen_bonds_accepted": 0}, {"atoms": "Si6–F7", "group": "F", "length_ang": 1.601, "bond_order": 0.64, "charge": -0.58, "hydrogen_bonds_accepted": 0, "angle_from_the_leaving_atom": 119}, {"atoms": "Si6–F8", "group": "F", "length_ang": 1.626, "bond_order": 0.6, "charge": -0.6, "hydrogen_bonds_accepted": 0, "angle_from_the_leaving_atom": 102}, {"atoms": "Si6–F9", "group": "F", "length_ang": 1.599, "bond_order": 0.64, "charge": -0.58, "hydrogen_bonds_accepted": 0, "angle_from_the_leaving_atom": 119}, {"atoms": "Si6–O16", "group": "OH₂", "length_ang": 2.343, "bond_order": 0.21, "charge": -0.77, "hydrogen_bonds_accepted": 0, "angle_from_the_leaving_atom": 85}]}, "intermediate 2", "saddle 3", "intermediate 3", "saddle 4", "the products' complex"], "barrier_at_25_C_kJ_per_mol": {"ωB97M-V": 38.9, "PBE0-D3(BJ)": 47.0, "r²SCAN-D4": 42.5, "LC-ωPBE-D3(BJ)": 41.1, "ωB97M-V in C-PCM": 41.7}}, "other_minima": [{"point": "intermediate 4", "what": "an adduct", "molecules": "Si₂C₂H₁₃N₂O₅F₃ + 3 H₂O", "free_energy_at_25_C_kJ_per_mol": {"ωB97M-V": -59.3, "PBE0-D3(BJ)": -50.3, "r²SCAN-D4": -59.2, "LC-ωPBE-D3(BJ)": -63.3, "ωB97M-V in C-PCM": -56.2}, "energy_without_thermal_terms_by_ωB97M-V_kJ_per_mol": -158.6, "centre": "Si6", "centre's_charge": 1.91, "centre's_neighbours": [{"atoms": "Si6–O5", "group": "O(Si), which leaves", "length_ang": 1.716, "bond_order": 0.56, "charge": -1.04, "hydrogen_bonds_accepted": 0}, {"atoms": "Si6–F7", "group": "F", "length_ang": 1.727, "bond_order": 0.48, "charge": -0.62, "hydrogen_bonds_accepted": 1, "angle_from_the_leaving_atom": 91}, {"atoms": "Si6–F8", "group": "F", "length_ang": 1.711, "bond_order": 0.5, "charge": -0.65, "hydrogen_bonds_accepted": 0, "angle_from_the_leaving_atom": 174}, {"atoms": "Si6–F9", "group": "F", "length_ang": 1.708, "bond_order": 0.5, "charge": -0.61, "hydrogen_bonds_accepted": 1, "angle_from_the_leaving_atom": 95}, {"atoms": "Si6–N11", "group": "NH₂(C)", "length_ang": 1.992, "bond_order": 0.41, "charge": -0.61, "hydrogen_bonds_accepted": 0, "angle_from_the_leaving_atom": 88}, {"atoms": "Si6–O15", "group": "OH", "length_ang": 1.759, "bond_order": 0.55, "charge": -0.86, "hydrogen_bonds_accepted": 2, "angle_from_the_leaving_atom": 89}]}, {"point": "intermediate 5", "what": "an adduct", "molecules": "Si₂H₅O₆F₃²⁻ + C₂H₁₀N₂²⁺ + 2 H₂O", "free_energy_at_25_C_kJ_per_mol": {"ωB97M-V": -35.4, "PBE0-D3(BJ)": -32.1, "r²SCAN-D4": -46.1, "LC-ωPBE-D3(BJ)": -43.9, "ωB97M-V in C-PCM": -25.0}, "energy_without_thermal_terms_by_ωB97M-V_kJ_per_mol": -129.5, "centre": "Si6", "centre's_charge": 1.93, "centre's_neighbours": [{"atoms": "Si6–O5", "group": "O(Si), which leaves", "length_ang": 1.756, "bond_order": 0.53, "charge": -1.03, "hydrogen_bonds_accepted": 1}, {"atoms": "Si6–F7", "group": "F", "length_ang": 1.729, "bond_order": 0.47, "charge": -0.63, "hydrogen_bonds_accepted": 1, "angle_from_the_leaving_atom": 91}, {"atoms": "Si6–F8", "group": "F", "length_ang": 1.703, "bond_order": 0.5, "charge": -0.65, "hydrogen_bonds_accepted": 0, "angle_from_the_leaving_atom": 90}, {"atoms": "Si6–F9", "group": "F", "length_ang": 1.699, "bond_order": 0.52, "charge": -0.65, "hydrogen_bonds_accepted": 0, "angle_from_the_leaving_atom": 178}, {"atoms": "Si6–O15", "group": "OH", "length_ang": 1.739, "bond_order": 0.58, "charge": -0.9, "hydrogen_bonds_accepted": 1, "angle_from_the_leaving_atom": 89}, {"atoms": "Si6–O17", "group": "OH₂", "length_ang": 1.915, "bond_order": 0.4, "charge": -0.73, "hydrogen_bonds_accepted": 0, "angle_from_the_leaving_atom": 90}]}, {"point": "intermediate 6", "what": "an adduct", "molecules": "Si₂C₂H₁₁N₂O₄F₃ + 4 H₂O", "free_energy_at_25_C_kJ_per_mol": {"ωB97M-V": -14.4, "PBE0-D3(BJ)": -16.6, "r²SCAN-D4": -20.7, "LC-ωPBE-D3(BJ)": -19.1, "ωB97M-V in C-PCM": -3.9}, "energy_without_thermal_terms_by_ωB97M-V_kJ_per_mol": -104.2, "centre": "Si6", "centre's_charge": 2.02, "centre's_neighbours": [{"atoms": "Si6–O5", "group": "O(Si), which leaves", "length_ang": 1.617, "bond_order": 0.73, "charge": -1.03, "hydrogen_bonds_accepted": 0}, {"atoms": "Si6–F7", "group": "F", "length_ang": 1.628, "bond_order": 0.6, "charge": -0.59, "hydrogen_bonds_accepted": 0, "angle_from_the_leaving_atom": 119}, {"atoms": "Si6–F8", "group": "F", "length_ang": 1.639, "bond_order": 0.58, "charge": -0.59, "hydrogen_bonds_accepted": 1, "angle_from_the_leaving_atom": 121}, {"atoms": "Si6–F9", "group": "F", "length_ang": 1.668, "bond_order": 0.56, "charge": -0.62, "hydrogen_bonds_accepted": 0, "angle_from_the_leaving_atom": 97}, {"atoms": "Si6–N11", "group": "NH₂(C)", "length_ang": 1.976, "bond_order": 0.42, "charge": -0.62, "hydrogen_bonds_accepted": 0, "angle_from_the_leaving_atom": 90}]}], "ways_into_side_wells": [{"from": "intermediate 2", "to": "intermediate 4", "point": "saddle 6", "what": "Between the two ends of its descents, Si6–N11 forms.", "unstable_mode_per_cm": "66i", "that_mode_mostly_changes": ["Si6–N11"], "free_energy_at_25_C_kJ_per_mol": {"ωB97M-V": -26.3, "PBE0-D3(BJ)": -14.9, "r²SCAN-D4": -21.5, "LC-ωPBE-D3(BJ)": -24.2, "ωB97M-V in C-PCM": -25.9}, "energy_without_thermal_terms_by_ωB97M-V_kJ_per_mol": -106.7, "centre": "Si6", "centre's_charge": 1.99, "centre's_neighbours": [{"atoms": "Si6–O5", "group": "O(Si), which leaves", "length_ang": 1.699, "bond_order": 0.59, "charge": -1.04, "hydrogen_bonds_accepted": 0}, {"atoms": "Si6–F7", "group": "F", "length_ang": 1.67, "bond_order": 0.55, "charge": -0.59, "hydrogen_bonds_accepted": 1, "angle_from_the_leaving_atom": 89}, {"atoms": "Si6–F8", "group": "F", "length_ang": 1.695, "bond_order": 0.53, "charge": -0.64, "hydrogen_bonds_accepted": 0, "angle_from_the_leaving_atom": 171}, {"atoms": "Si6–F9", "group": "F", "length_ang": 1.638, "bond_order": 0.59, "charge": -0.6, "hydrogen_bonds_accepted": 0, "angle_from_the_leaving_atom": 96}, {"atoms": "Si6–N11", "group": "NH₂(C)", "length_ang": 3.261, "bond_order": 0.04, "charge": -0.7, "hydrogen_bonds_accepted": 0, "angle_from_the_leaving_atom": 90}, {"atoms": "Si6–O15", "group": "OH", "length_ang": 1.697, "bond_order": 0.65, "charge": -0.86, "hydrogen_bonds_accepted": 2, "angle_from_the_leaving_atom": 89}]}, {"from": "intermediate 3", "to": "intermediate 5", "point": "saddle 7", "what": "Between the two ends of its descents, H18 moves from O1 to O17.", "unstable_mode_per_cm": "177i", "that_mode_mostly_changes": ["O1–H18", "O17–H18"], "free_energy_at_25_C_kJ_per_mol": {"ωB97M-V": -37.3, "PBE0-D3(BJ)": -34.4, "r²SCAN-D4": -48.8, "LC-ωPBE-D3(BJ)": -46.3, "ωB97M-V in C-PCM": -27.1}, "energy_without_thermal_terms_by_ωB97M-V_kJ_per_mol": -129.8, "note": "By ωB97M-V, with the thermal terms, it lies under a neighbouring minimum, and so is no barrier from that side.", "centre": "Si6", "centre's_charge": 1.93, "centre's_neighbours": [{"atoms": "Si6–O5", "group": "O(Si), which leaves", "length_ang": 1.761, "bond_order": 0.53, "charge": -1.03, "hydrogen_bonds_accepted": 1}, {"atoms": "Si6–F7", "group": "F", "length_ang": 1.731, "bond_order": 0.46, "charge": -0.63, "hydrogen_bonds_accepted": 1, "angle_from_the_leaving_atom": 91}, {"atoms": "Si6–F8", "group": "F", "length_ang": 1.704, "bond_order": 0.5, "charge": -0.65, "hydrogen_bonds_accepted": 0, "angle_from_the_leaving_atom": 90}, {"atoms": "Si6–F9", "group": "F", "length_ang": 1.701, "bond_order": 0.52, "charge": -0.65, "hydrogen_bonds_accepted": 0, "angle_from_the_leaving_atom": 178}, {"atoms": "Si6–O15", "group": "OH", "length_ang": 1.743, "bond_order": 0.58, "charge": -0.9, "hydrogen_bonds_accepted": 1, "angle_from_the_leaving_atom": 89}, {"atoms": "Si6–O17", "group": "OH₂", "length_ang": 1.897, "bond_order": 0.42, "charge": -0.74, "hydrogen_bonds_accepted": 0, "angle_from_the_leaving_atom": 90}], "other_changing_bonds": [{"atoms": "O1–H18", "length_ang": 1.352, "bond_order": 0.3}, {"atoms": "O17–H18", "length_ang": 1.11, "bond_order": 0.53}]}, {"from": "the reactants' complex", "to": "intermediate 6", "point": "held point 1", "what": "No lower saddle was found for this part, in which Si6–N11 forms. In its place this is the structure relaxed with Si6–N11 held apart, from which DFT falls to the bonded side when it's let go.", "force_left_on_that_bond_eV_per_ang": 0.08, "free_energy_at_25_C_kJ_per_mol": {"ωB97M-V": 8.6, "PBE0-D3(BJ)": 7.9, "r²SCAN-D4": 2.3, "LC-ωPBE-D3(BJ)": 10.6, "ωB97M-V in C-PCM": 15.1}, "energy_without_thermal_terms_by_ωB97M-V_kJ_per_mol": -63.7, "centre": "Si6", "centre's_charge": 2.13, "centre's_neighbours": [{"atoms": "Si6–O5", "group": "O(Si), which leaves", "length_ang": 1.574, "bond_order": 0.82, "charge": -1.03, "hydrogen_bonds_accepted": 0}, {"atoms": "Si6–F7", "group": "F", "length_ang": 1.585, "bond_order": 0.66, "charge": -0.57, "hydrogen_bonds_accepted": 0, "angle_from_the_leaving_atom": 112}, {"atoms": "Si6–F8", "group": "F", "length_ang": 1.587, "bond_order": 0.66, "charge": -0.57, "hydrogen_bonds_accepted": 0, "angle_from_the_leaving_atom": 114}, {"atoms": "Si6–F9", "group": "F", "length_ang": 1.593, "bond_order": 0.65, "charge": -0.57, "hydrogen_bonds_accepted": 0, "angle_from_the_leaving_atom": 112}, {"atoms": "Si6–N11", "group": "NH₂(C)", "length_ang": 3.417, "bond_order": 0, "charge": -0.69, "hydrogen_bonds_accepted": 0, "angle_from_the_leaving_atom": 71}]}], "net_reaction": {"about": "That bond's reaction with the neutral reagent, between separate molecules in the continuum with no explicit water, each at 1 mol/L but for water, which is pure. Against eight measured equilibria, ωB97M-V's net reactions are 28 kJ/mol (109%) too favourable for the four in which HF replaces a borate's OH, and 6 (47%) off on average for the rest.", "smiles": "O + O[Si](O)(O)O[Si](F)(F)F >> O[Si](F)(F)F + O[Si](O)(O)O", "free_energy_at_25_C_kJ_per_mol": {"ωB97M-V": -0.7, "PBE0-D3(BJ)": -0.2, "r²SCAN-D4": -0.9, "LC-ωPBE-D3(BJ)": 1.0, "CCSD(T)": 1.4, "ωB97M-V in C-PCM": 0.6}, "energy_without_thermal_terms_by_ωB97M-V_kJ_per_mol": 16.5}, "other_saddles_or_held_points": {"about": "These are the structures' own B3LYP-D4 energies, with no thermal terms, above the reactants' complex. None is on the paths above.", "list": [{"between": ["intermediate 2", "an adduct"], "is_a_saddle": true, "energy_kJ_per_mol": -13.8, "changing_bonds_ang": ["O–H 2.11"]}, {"between": ["intermediate 4", "an adduct"], "is_a_saddle": true, "energy_kJ_per_mol": -4.8, "changing_bonds_ang": ["O–H 1.24", "O–H 1.12", "O–H 1.18", "O–H 1.31"]}, {"between": ["the products' complex", "an adduct"], "is_a_saddle": true, "energy_kJ_per_mol": 2.0, "changing_bonds_ang": ["O–Si 2.30"]}, {"between": ["intermediate 6", "an adduct"], "is_a_saddle": true, "energy_kJ_per_mol": 4.4, "changing_bonds_ang": ["Si–O 2.83"]}, {"between": ["the products' complex", "intermediate 2"], "is_a_saddle": true, "energy_kJ_per_mol": 12.4, "changing_bonds_ang": ["O–Si 2.23", "N–H 1.12", "O–H 1.45"]}]}, "starts_in_the_search": 10128, "series": ["Si–OSi(OH)₃, with OH or F on the centre, in which what changes is the number of F groups on the centre", "SiF–OSi(OH)₃, with F or OSi(OH)₃ on the centre, in which what changes is the number of OSi(OH)₃ groups on the centre", "SiF₃ bound to another Si through O, in which what changes is the group that leaves", "SiF₃ bound to a glass's dopant through O, in which what changes is the group that leaves", "MF₃–OM(OH)₃, in which what changes is the element M", "MF₃–OSi(OH)₃, in which what changes is the element M", "SiF₃–OSi(OH)₃ with each etchant"], "structures_ang": {"the separate cluster": ["O -0.281 1.280 1.276", "Si -0.908 -0.029 0.536", "O -2.305 0.234 -0.246", "O -1.263 -1.268 1.523", "O 0.275 -0.456 -0.522", "Si 1.671 -0.263 -1.237", "F 1.926 1.240 -1.670", "F 1.758 -1.148 -2.545", "F 2.882 -0.685 -0.307", "H -0.795 1.749 1.951", "H -2.367 0.950 -0.896", "H -0.592 -1.604 2.136"], "the reactants' complex": ["O -0.101 0.866 0.473", "Si 0.009 1.621 -0.924", "O -0.912 2.964 -1.077", "O -0.284 0.649 -2.209", "O 1.567 2.218 -1.121", "Si 3.121 2.008 -1.205", "F 3.906 2.752 -0.044", "F 3.712 2.595 -2.560", "F 3.568 0.485 -1.160", "O -3.236 2.912 0.333", "N 0.945 -1.775 -2.124", "C 1.336 -2.205 -0.773", "C 0.150 -2.681 0.053", "N -0.934 -1.667 0.132", "O -2.765 -1.528 2.337", "O 2.139 0.620 1.898", "O -2.112 1.145 2.114", "H -1.813 1.583 2.925", "H -1.789 2.963 -0.614", "H 0.136 -0.275 -2.196", "H -2.957 2.273 1.035", "H -3.970 2.479 -0.129", "H 1.785 -1.559 -2.666", "H 0.481 -2.539 -2.622", "H 2.070 -3.030 -0.789", "H 1.818 -1.353 -0.271", "H -0.282 -3.603 -0.365", "H 0.484 -2.892 1.078", "H -0.560 -0.680 0.304", "H -1.476 -1.629 -0.738", "H -2.567 -0.559 2.365", "H -2.433 -1.876 3.178", "H 1.300 0.693 1.362", "H 2.563 -0.189 1.577", "H -1.604 -1.859 0.904", "H -1.295 1.073 1.521"], "saddle 1": ["O -0.426 1.159 0.492", "Si -0.244 1.677 -0.999", "O -0.864 3.173 -1.305", "O -0.945 0.736 -2.135", "O 1.390 1.766 -1.345", "Si 2.689 1.148 -1.996", "F 3.195 -0.260 -1.452", "F 2.317 0.764 -3.516", "F 3.903 2.149 -2.217", "O -3.053 -0.691 2.939", "N -0.190 -1.868 -1.957", "C 0.322 -2.227 -0.625", "C -0.790 -2.416 0.396", "N -1.688 -1.234 0.495", "O 1.647 0.394 1.914", "O 3.525 1.693 0.412", "O -2.176 1.840 2.352", "H -2.854 2.406 1.954", "H -0.677 3.875 -0.665", "H -0.723 -0.254 -2.098", "H -2.822 0.261 2.783", "H -4.022 -0.721 2.940", "H 0.582 -1.869 -2.628", "H -0.848 -2.577 -2.290", "H 0.909 -3.161 -0.638", "H 1.000 -1.428 -0.290", "H -1.413 -3.288 0.148", "H -0.346 -2.580 1.387", "H -2.326 -1.180 -0.306", "H -2.273 -1.256 1.357", "H 0.847 0.669 1.370", "H 1.725 -0.561 1.777", "H 2.907 1.199 1.009", "H 4.401 1.325 0.600", "H -1.153 -0.313 0.527", "H -1.526 1.647 1.612"], "intermediate 1": ["O -1.270 -0.001 0.872", "Si -0.324 -0.108 2.148", "O -1.164 0.285 3.511", "O 0.963 0.925 2.071", "O 0.276 -1.629 2.365", "Si 1.303 -2.794 1.894", "F 2.900 -2.467 1.845", "F 0.665 -4.173 1.306", "F 1.468 -3.486 3.405", "O -1.120 -2.017 -0.775", "N -0.559 2.134 -0.574", "C -0.849 2.083 -2.034", "C -0.177 0.906 -2.721", "N 1.289 0.954 -2.604", "O -3.786 0.892 0.926", "O 2.276 0.168 -0.231", "O 1.311 -2.240 0.103", "H -0.869 1.248 -0.048", "H -0.714 0.189 4.363", "H 1.539 0.786 1.282", "H -1.288 -1.243 -0.146", "H -1.684 -2.740 -0.463", "H -1.040 2.930 -0.139", "H 0.443 2.262 -0.393", "H -1.938 2.006 -2.147", "H -0.519 3.036 -2.474", "H -0.512 0.919 -3.773", "H -0.529 -0.038 -2.278", "H 1.647 1.834 -2.986", "H 1.698 0.215 -3.181", "H -3.875 1.430 1.726", "H -2.846 0.558 0.950", "H 3.243 0.211 -0.285", "H 1.922 0.531 -1.120", "H 0.386 -2.228 -0.321", "H 1.734 -1.338 -0.073"], "saddle 2": ["O -0.941 -2.209 0.094", "Si -0.317 -1.722 -1.294", "O -0.696 -0.181 -1.709", "O -0.843 -2.753 -2.483", "O 1.323 -1.778 -1.320", "Si 2.760 -1.375 -0.657", "F 3.061 0.237 -0.470", "F 3.705 -2.660 -0.250", "F 3.580 -1.302 -2.131", "O 0.678 -3.115 1.677", "N 0.499 2.076 -0.565", "C -0.610 3.075 -0.564", "C -1.885 2.529 0.064", "N -2.518 1.476 -0.748", "O 0.813 0.758 1.906", "O 2.231 -1.380 1.051", "O -1.590 -0.448 1.970", "H -1.742 -0.978 2.766", "H 0.254 1.235 -1.132", "H -0.577 -2.550 -3.391", "H 0.988 -3.994 1.408", "H -0.103 -2.790 0.955", "H 1.361 2.480 -0.947", "H 0.700 1.725 0.399", "H -0.264 3.947 0.006", "H -0.779 3.386 -1.605", "H -1.657 2.112 1.055", "H -2.561 3.387 0.222", "H -2.964 1.889 -1.570", "H -1.491 0.338 -1.317", "H 1.047 1.170 2.750", "H -0.090 0.352 2.031", "H 1.778 -0.554 1.366", "H 1.519 -2.299 1.403", "H -3.266 1.031 -0.213", "H -1.403 -1.115 1.245"], "intermediate 2": ["O 0.968 2.674 -2.248", "Si 1.315 1.585 -1.079", "O 0.266 1.635 0.168", "O 2.797 1.988 -0.513", "O 1.328 0.103 -1.744", "Si 0.861 -1.467 -1.739", "F -0.162 -1.220 -3.115", "F 1.763 -2.485 -2.646", "F 1.851 -1.853 -0.386", "O -0.447 -2.003 -0.850", "N -2.180 0.674 0.309", "C -2.466 0.388 1.725", "C -2.115 -1.033 2.136", "N -0.690 -1.390 1.882", "O 3.399 -0.183 1.103", "O -0.593 1.349 -4.054", "O 1.139 0.660 2.578", "H 0.375 2.317 -2.956", "H -0.671 1.197 0.132", "H 3.174 1.324 0.110", "H -0.452 -2.264 2.364", "H -1.299 -1.930 -1.307", "H -2.711 1.497 0.017", "H -2.498 -0.092 -0.291", "H -3.535 0.523 1.965", "H -1.903 1.105 2.343", "H -2.732 -1.764 1.593", "H -2.305 -1.152 3.210", "H -0.019 -0.655 2.219", "H -0.522 -1.557 0.864", "H 2.965 -0.885 0.573", "H 4.290 -0.507 1.300", "H -1.543 1.528 -3.994", "H -0.487 0.425 -3.740", "H 0.829 1.151 1.779", "H 2.011 0.318 2.291"], "saddle 3": ["O 1.446 -2.570 2.253", "Si 0.232 -1.649 1.635", "O -0.629 -0.901 2.814", "O -0.810 -2.588 0.806", "O 0.875 -0.451 0.743", "Si 2.442 -0.174 0.130", "F 2.388 -1.684 -0.665", "F 2.308 1.427 0.642", "F 3.309 0.378 -1.165", "O 0.243 3.202 -1.587", "N -1.936 -0.086 -1.115", "C -2.638 1.117 -0.648", "C -2.173 1.581 0.723", "N -0.716 1.901 0.773", "O 0.580 0.552 -1.962", "O 0.284 -3.169 -1.599", "O 3.517 -0.720 1.289", "H 2.331 -2.159 2.202", "H -1.290 -1.407 3.309", "H -0.490 -2.918 -0.074", "H 0.461 2.274 -1.864", "H 1.099 3.634 -1.451", "H -2.018 -0.847 -0.435", "H -0.332 0.242 -1.657", "H -2.476 1.920 -1.385", "H -3.729 0.966 -0.569", "H -2.362 0.814 1.487", "H -2.721 2.490 1.003", "H -0.420 2.525 -0.012", "H -0.119 1.048 0.726", "H 0.740 0.120 -2.812", "H -0.482 2.375 1.652", "H 0.568 -4.086 -1.738", "H -2.379 -0.425 -1.972", "H 1.109 -2.672 -1.418", "H 3.786 -0.058 1.941"], "intermediate 3": ["O 2.066 -1.726 2.317", "Si 0.618 -1.044 1.915", "O 0.125 0.007 3.081", "O -0.560 -2.194 1.901", "O 0.765 -0.323 0.489", "Si 1.975 0.024 -0.713", "F 2.343 1.567 0.049", "F 1.680 -1.512 -1.488", "F 3.065 0.441 -1.981", "O -0.416 -2.994 -0.717", "N -1.660 -0.622 -1.816", "C -2.698 0.233 -1.172", "C -2.238 0.828 0.147", "N -1.219 1.897 -0.038", "O 3.287 -0.736 0.199", "O 0.743 2.445 2.011", "O 0.666 0.788 -1.663", "H 2.722 -1.452 1.612", "H 0.350 0.946 2.878", "H -0.596 -2.677 1.043", "H 0.420 -2.558 -1.010", "H -0.427 -3.867 -1.135", "H -0.732 -0.117 -1.906", "H -1.962 -0.902 -2.756", "H -2.968 1.023 -1.887", "H -3.584 -0.389 -0.994", "H -1.806 0.058 0.796", "H -3.104 1.267 0.658", "H -0.428 1.576 -0.665", "H -0.776 2.179 0.856", "H 3.976 -0.097 0.425", "H -1.637 2.735 -0.459", "H 1.068 3.256 2.429", "H -1.465 -1.497 -1.291", "H 1.414 2.192 1.332", "H 0.994 1.246 -2.448"], "saddle 4": ["O 1.879 -2.799 1.705", "Si 0.341 -2.289 1.474", "O -0.245 -1.390 2.707", "O -0.678 -3.576 1.459", "O 0.349 -1.447 0.072", "Si 2.136 -0.279 -1.018", "F 1.625 1.074 -0.074", "F 2.395 -1.755 -1.772", "F 3.342 0.555 -1.790", "O 0.717 3.683 -0.404", "N -1.999 -1.110 -1.083", "C -2.807 -0.012 -0.526", "C -1.960 1.189 -0.136", "N -1.204 1.747 -1.291", "O 3.036 -0.846 0.326", "O 0.662 1.160 2.523", "O 0.848 0.093 -2.078", "H 2.504 -2.196 1.219", "H 0.063 -0.447 2.722", "H -0.461 -4.319 0.877", "H 1.247 2.883 -0.223", "H 0.546 4.071 0.468", "H -0.567 -1.292 -0.390", "H -1.816 -0.956 -2.078", "H -3.603 0.305 -1.224", "H -3.300 -0.371 0.389", "H -1.220 0.922 0.629", "H -2.603 1.985 0.261", "H -0.479 1.071 -1.653", "H -0.673 2.596 -1.006", "H 3.161 -0.169 1.007", "H -1.828 2.008 -2.064", "H 1.417 1.337 3.105", "H -2.522 -1.986 -1.031", "H 1.034 1.167 1.618", "H 0.662 -0.607 -2.718"], "the products' complex": ["O 0.873 -1.739 0.656", "Si 1.741 -1.521 -0.657", "O 1.902 -2.899 -1.562", "O 3.303 -1.036 -0.407", "O 1.030 -0.385 -1.645", "Si 2.158 2.879 -0.032", "F 2.817 1.448 0.623", "F 1.513 4.320 -0.680", "F 3.550 3.665 0.324", "O -2.847 -2.466 -0.688", "N -1.681 0.043 -1.121", "C -1.990 1.021 -0.042", "C -1.774 0.484 1.364", "N -0.345 0.340 1.744", "O 2.047 2.110 -1.516", "O -0.976 -3.550 0.926", "O 0.958 2.803 1.129", "H 0.150 -0.495 1.260", "H 1.371 -3.660 -1.289", "H 3.363 -0.141 -0.018", "H -2.199 -2.920 -0.085", "H -3.674 -2.418 -0.184", "H -0.652 -0.119 -1.255", "H -2.146 -0.886 -0.952", "H -3.051 1.286 -0.138", "H -1.392 1.925 -0.219", "H -2.265 -0.491 1.496", "H -2.238 1.195 2.061", "H -0.271 0.169 2.752", "H 0.183 1.217 1.545", "H 1.687 2.666 -2.224", "H 1.427 0.523 -1.646", "H -0.622 -4.397 0.618", "H -2.031 0.396 -2.020", "H -0.223 -2.882 0.812", "H 0.304 3.515 1.072"], "saddle 5": ["O 0.017 0.705 0.842", "Si -0.048 1.398 -0.597", "O -0.934 2.772 -0.677", "O -0.596 0.381 -1.767", "O 1.485 1.872 -1.046", "Si 3.063 1.827 -0.838", "F 3.764 2.913 0.106", "F 3.598 2.408 -2.259", "F 3.810 0.414 -0.888", "O -3.291 2.503 0.659", "N 0.691 -1.954 -1.857", "C 1.277 -2.357 -0.569", "C 0.243 -2.867 0.421", "N -0.802 -1.859 0.758", "O -2.855 -1.095 -1.183", "O 2.558 0.975 1.285", "O -1.943 1.101 2.572", "H -1.616 1.649 3.301", "H -1.820 2.748 -0.233", "H -0.119 -0.528 -1.827", "H -3.666 3.328 1.000", "H -2.906 2.042 1.448", "H 1.442 -1.759 -2.524", "H 0.152 -2.724 -2.261", "H 2.022 -3.162 -0.687", "H 1.805 -1.490 -0.143", "H -0.267 -3.762 0.037", "H 0.753 -3.138 1.355", "H -1.538 -1.775 0.029", "H -1.283 -2.116 1.626", "H -3.517 -0.582 -0.694", "H -2.183 -0.435 -1.470", "H 2.712 1.641 1.972", "H 1.557 0.828 1.268", "H -0.408 -0.873 0.878", "H -1.157 0.971 1.962"], "intermediate 4": ["O 1.890 1.909 -0.574", "Si 0.769 1.056 -1.444", "O -0.021 2.100 -2.423", "O 1.527 -0.047 -2.403", "O -0.179 0.384 -0.353", "Si -1.129 -0.902 0.270", "F -2.561 -0.240 -0.434", "F -2.088 -2.090 1.041", "F -0.941 -1.917 -1.091", "O -0.658 -1.359 -3.742", "N -1.593 0.279 1.804", "C -0.701 0.550 2.962", "C 0.511 1.401 2.616", "N 1.624 0.627 1.982", "O 0.304 -1.547 1.061", "O 2.314 -2.031 -0.723", "O -2.350 0.792 -3.017", "H 2.674 2.250 -1.027", "H -0.906 1.766 -2.723", "H 1.883 -0.827 -1.900", "H -0.858 -1.714 -2.852", "H 0.189 -0.898 -3.581", "H -2.466 -0.104 2.178", "H -1.860 1.179 1.391", "H -1.280 1.101 3.716", "H -0.401 -0.407 3.409", "H 0.230 2.211 1.932", "H 0.904 1.855 3.534", "H 2.378 0.438 2.649", "H 2.015 1.141 1.172", "H 1.264 -0.297 1.622", "H 0.124 -2.290 1.652", "H 1.577 -1.951 -0.063", "H 2.225 -2.922 -1.095", "H -1.877 0.039 -3.438", "H -2.533 0.465 -2.111"], "intermediate 5": ["O 1.233 -2.283 1.146", "Si 0.020 -1.242 1.101", "O -0.831 -1.049 2.507", "O -1.206 -1.642 0.059", "O 0.613 0.232 0.680", "Si 1.943 0.708 -0.362", "F 1.467 -0.448 -1.556", "F 2.588 1.670 0.887", "F 3.272 1.120 -1.339", "O 1.248 -4.373 -0.471", "N -1.595 0.987 -1.260", "C -2.485 1.927 -0.525", "C -2.313 1.880 0.982", "N -0.954 2.284 1.443", "O 0.939 1.963 -1.029", "O -0.047 -2.662 -2.200", "O 2.989 -0.738 0.333", "H 2.323 -1.496 0.718", "H -0.340 -0.718 3.274", "H -0.910 -2.082 -0.778", "H 2.175 -4.572 -0.671", "H 1.275 -3.607 0.180", "H -1.608 0.030 -0.853", "H -0.592 1.336 -1.262", "H -2.292 2.937 -0.914", "H -3.526 1.662 -0.751", "H -2.504 0.874 1.378", "H -3.041 2.568 1.430", "H -0.232 1.545 1.188", "H -0.941 2.390 2.464", "H 1.337 2.416 -1.784", "H -0.662 3.183 1.039", "H 0.451 -3.369 -1.723", "H -1.895 0.909 -2.239", "H 0.551 -1.889 -2.160", "H 3.551 -0.451 1.069"], "intermediate 6": ["O 0.504 1.053 3.288", "Si 0.561 1.400 1.665", "O 0.668 3.043 1.528", "O 1.705 0.626 0.883", "O -0.939 0.946 1.165", "Si -2.267 1.208 0.279", "F -3.529 0.188 0.406", "F -2.276 2.327 -0.919", "F -2.983 2.289 1.327", "O 1.750 -1.962 1.024", "N -1.572 -0.011 -1.113", "C -1.370 -1.428 -0.709", "C -0.572 -2.258 -1.702", "N 0.889 -1.967 -1.643", "O 0.052 -1.845 3.287", "O 1.437 0.844 -1.682", "O 0.469 3.437 -1.230", "H 1.325 1.155 3.792", "H 0.661 3.346 0.589", "H 2.291 0.972 -2.121", "H 2.649 -2.255 1.235", "H 1.786 -0.943 1.001", "H -0.684 0.397 -1.433", "H -2.184 0.013 -1.936", "H -0.886 -1.439 0.275", "H -2.362 -1.884 -0.601", "H -0.700 -3.321 -1.461", "H -0.913 -2.092 -2.734", "H 1.269 -2.129 -0.677", "H 1.108 -0.970 -1.866", "H 1.409 -2.559 -2.301", "H 0.641 -2.010 2.519", "H 0.128 -0.881 3.426", "H 1.633 0.765 -0.684", "H -0.492 3.390 -1.361", "H 0.794 2.551 -1.516"], "saddle 6": ["O 1.671 1.354 -1.131", "Si 0.881 0.243 -2.089", "O 0.110 0.979 -3.329", "O 1.952 -0.777 -2.776", "O -0.135 -0.432 -1.055", "Si -1.076 -1.771 -0.599", "F -2.409 -0.768 -0.541", "F -2.060 -2.968 0.089", "F -1.075 -2.506 -2.063", "O -0.380 3.440 -0.673", "N -1.511 -0.477 2.362", "C -0.647 0.472 3.061", "C 0.306 1.140 2.084", "N 1.282 0.167 1.513", "O 0.211 -2.291 0.377", "O 2.724 -2.410 -0.753", "O -2.212 1.688 -1.979", "H 2.455 1.794 -1.492", "H -0.770 1.337 -3.071", "H 2.354 -1.422 -2.137", "H 0.390 2.844 -0.730", "H -1.103 2.921 -1.083", "H -2.015 -1.067 3.025", "H -2.214 0.015 1.809", "H -1.197 1.276 3.586", "H -0.069 -0.071 3.827", "H -0.247 1.571 1.240", "H 0.881 1.940 2.567", "H 2.005 -0.084 2.198", "H 1.743 0.577 0.682", "H 0.824 -0.715 1.200", "H -0.010 -3.028 0.967", "H 1.847 -2.458 -0.303", "H 2.933 -3.324 -1.000", "H -3.083 1.945 -2.316", "H -2.356 0.867 -1.467"], "saddle 7": ["O 1.250 -2.270 1.137", "Si 0.023 -1.239 1.106", "O -0.816 -1.065 2.521", "O -1.203 -1.650 0.072", "O 0.609 0.235 0.687", "Si 1.946 0.705 -0.358", "F 1.449 -0.438 -1.560", "F 2.595 1.666 0.890", "F 3.266 1.124 -1.346", "O 1.250 -4.379 -0.472", "N -1.586 0.988 -1.261", "C -2.482 1.927 -0.532", "C -2.316 1.882 0.976", "N -0.961 2.290 1.442", "O 0.941 1.969 -1.015", "O -0.050 -2.659 -2.192", "O 2.975 -0.737 0.318", "H 2.289 -1.512 0.718", "H -0.325 -0.725 3.283", "H -0.908 -2.086 -0.769", "H 2.174 -4.584 -0.675", "H 1.284 -3.613 0.175", "H -1.602 0.032 -0.855", "H -0.583 1.338 -1.257", "H -2.289 2.937 -0.921", "H -3.521 1.660 -0.763", "H -2.506 0.875 1.373", "H -3.049 2.568 1.420", "H -0.237 1.554 1.191", "H -0.952 2.397 2.464", "H 1.340 2.421 -1.770", "H -0.670 3.190 1.039", "H 0.449 -3.370 -1.723", "H -1.879 0.911 -2.242", "H 0.548 -1.887 -2.150", "H 3.548 -0.455 1.049"], "held point 1": ["O 0.670 1.426 3.276", "Si 0.575 1.485 1.623", "O 0.573 3.067 1.185", "O 1.618 0.574 0.869", "O -0.986 0.922 1.389", "Si -2.521 1.262 1.319", "F -3.408 -0.015 1.011", "F -2.894 2.380 0.256", "F -3.065 1.821 2.708", "O 1.357 -1.993 1.181", "N -1.489 0.031 -1.697", "C -1.479 -1.368 -1.287", "C -0.495 -2.288 -2.008", "N 0.920 -1.998 -1.637", "O 0.075 -1.452 3.693", "O 1.805 0.738 -1.710", "O 0.523 3.180 -1.548", "H 1.532 1.603 3.682", "H 0.562 3.217 0.204", "H 2.732 0.833 -1.976", "H 2.221 -2.372 1.404", "H 1.514 -0.994 1.088", "H -0.593 0.484 -1.521", "H -1.672 0.113 -2.698", "H -1.289 -1.419 -0.203", "H -2.484 -1.790 -1.447", "H -0.688 -3.337 -1.741", "H -0.583 -2.183 -3.099", "H 1.081 -2.130 -0.610", "H 1.207 -1.016 -1.849", "H 1.568 -2.618 -2.136", "H 0.487 -1.742 2.851", "H 0.242 -0.491 3.715", "H 1.806 0.689 -0.695", "H -0.391 3.064 -1.848", "H 0.968 2.319 -1.744"]}, "run_times": ["search by a learned potential (OrbMol-v2) plus a model of solvation (36 atoms): 1,264 s on 32 vCPUs (AMD EPYC).", "convergence of saddles, with the descents to their ends, by B3LYP-D4 in C-PCM water, in PySCF, 16 runs (36 atoms): 475 to 3,211 s each on 16 vCPUs (AMD EPYC, Intel Xeon).", "relaxation of the lowest candidates by B3LYP-D4 in C-PCM water, in PySCF, 9 runs (36 atoms): 91 to 2,364 s each on 16 vCPUs (AMD EPYC, Intel Xeon).", "vibrations by B3LYP-D4 in C-PCM water, in PySCF, 16 runs (36 atoms): 1,421 to 2,125 s each on 32 vCPUs (AMD EPYC, Intel Xeon).", "def2-TZVPD single points in PySCF, in four functionals in SMD water, and in ωB97M-V also in C-PCM and a vacuum, 25 runs (36 atoms): 1,060 to 2,523 s each on 8 vCPUs (AMD EPYC, Intel Xeon).", "search by a learned potential (OrbMol-v2) plus a model of solvation, 3 runs (12 to 24 atoms): 83 to 1,442 s each on 16 vCPUs (AMD EPYC, Intel Xeon).", "relaxation of the lowest candidates by B3LYP-D4 in C-PCM water, in PySCF, 4 runs (3 to 12 atoms): 16 to 435 s each on 4 vCPUs (AMD EPYC).", "vibrations by B3LYP-D4 in C-PCM water, in PySCF, 3 runs (12 to 24 atoms): 113 to 399 s each on 16 vCPUs (AMD EPYC).", "relaxation of the lowest candidates by B3LYP-D4 in C-PCM water, in PySCF, 2 runs (24 atoms): 182 to 288 s each on 8 vCPUs (AMD EPYC, Intel Xeon).", "def2-TZVPD single points in PySCF, in four functionals in SMD water, and in ωB97M-V also in C-PCM and a vacuum, 6 runs (3 to 24 atoms): 18 to 461 s each on 4 vCPUs (AMD EPYC, Intel Xeon).", "search by a learned potential (OrbMol-v2) plus a model of solvation, 3 runs (3 to 9 atoms): 10 to 208 s each on 4 vCPUs (AMD EPYC).", "vibrations by B3LYP-D4 in C-PCM water, in PySCF, 3 runs (3 to 9 atoms): 7 to 62 s each on 4 vCPUs (AMD EPYC)."]}